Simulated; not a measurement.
{"material": "amorphous P₀.₉Ga₀.₁O₂.₄ on Ge", "family": "amorphous insulators on silicon, germanium and other cubic channels", "design": {"channel": "Ge", "host": "P", "guest": "Ga", "share": 0.1, "nitrogen": 0}, "what": "one cell of amorphous P₀.₉Ga₀.₁O₂.₄", "formula": "Ga3O77P29", "method": "Quenched from the melt with the learned potential PET-MAD, which also gave the vibrations, and relaxed with its cell in r²SCAN (our DFT code). The gap with vibrations is from one snapshot, so its difference from the gap at rest is noisy. A gap is at Γ. It passes over one filled level for every 20 anions, and up to as many empty ones that are spread over fewer than ten atoms. The optical permittivity is from r²SCAN in VASP.", "check_against_measurements": {"summary": "This method failed its check, against internal photoemission from one group on 12 channels and photoemission from seven groups on silicon. Between channels, a change in the insulator's conduction edge over the channel's valence edge was 0.68 eV off (root mean square), where 0.5 was allowed and predicting no change gives 0.70. A change of insulator was 0.69 eV off for electrons, against 0.64, and 0.87 for holes, against 0.92. Without silica, both were about twice as far off as predicting no change. Against internal photoemission, the conduction edges of insulators other than silica lay 0.5 eV too low on silicon, on average, and 0.5 eV too high on germanium. Barriers for holes were 0.7 eV too high on average, and Al₂O₃'s and HfO₂'s on silicon 0.9 to 2.3 eV too high. Nine of the alloy channels weren't compared, SiGe among them. The channel's gap, which the barrier for electrons subtracts, is unchecked, as are the density, the permittivity and the bonds.", "properties": {}}, "caveats": ["By our own rule, a cell is partly crystallised if its cations' strongest Bragg peak is over half a perfect crystal's. Glassy ones have 0.15 to 0.4 of it, and some lie between.", "The hybrid's gaps of these glasses can miss those of real films by about 2 eV either way. Silica's is 9.9 eV against a measured 8.9 (Afanas'ev and Stesmans, 2000)."], "quench_ps": 14.4, "partly_crystallised": false, "density_g_cm3": 2.208, "optical_permittivity_zz": 2.105, "gap_ev": {"r2scan": 5.173, "hse06": 6.356, "dielectric_dependent_pbe0": 9.595, "dielectric_dependent_pbe0_with_vibrations": 8.896}, "cations": {"Ga": {"anions_around": 5.667, "median_bond_angstrom": 1.941}, "P": {"anions_around": 4.0, "median_bond_angstrom": 1.568}}, "largest_force_left_ev_angstrom": 0.165, "structure_from_learned_potential": {"lattice_angstrom": [[12.428, 0.0, 0.0], [0.0, 12.428, 0.0], [0.0, 0.0, 12.428]], "sites_fractional": [["P", 0.6062, 0.8312, 0.3253], ["Ga", 0.8975, 0.5496, 0.5969], ["P", 0.078, 0.6103, 0.4115], ["O", 0.0065, 0.6282, 0.5071], ["P", 0.768, 0.688, 0.4128], ["O", 0.3142, 0.7712, 0.7602], ["P", 0.6794, 0.4543, 0.7209], ["O", 0.0854, 0.1157, 0.7402], ["O", 0.8369, 0.8223, 0.775], ["O", 0.4627, 0.3018, 0.9547], ["O", 0.8845, 0.0642, 0.7455], ["P", 0.9634, 0.1426, 0.7803], ["O", 0.7332, 0.0296, 0.1141], ["O", 0.6832, 0.7274, 0.6831], ["O", 0.2729, 0.3782, 0.4812], ["O", 0.9119, 0.825, 0.0797], ["O", 0.1923, 0.5884, 0.4191], ["O", 0.9777, 0.1673, 0.899], ["Ga", 0.6521, 0.0844, 0.0058], ["P", 0.0272, 0.3575, 0.7275], ["P", 0.1577, 0.1785, 0.6577], ["P", 0.5994, 0.8816, 0.8494], ["O", 0.638, 0.7584, 0.8732], ["O", 0.9171, 0.6303, 0.0947], ["O", 0.7082, 0.183, 0.9094], ["O", 0.2237, 0.5215, 0.1382], ["O", 0.7906, 0.4678, 0.6767], ["P", 0.7515, 0.8402, 0.6851], ["P", 0.1953, 0.3406, 0.4044], ["O", 0.4973, 0.676, 0.7554], ["O", 0.0608, 0.7081, 0.3202], ["O", 0.6549, 0.3485, 0.006], ["O", 0.3818, 0.4523, 0.252], ["O", 0.9296, 0.3475, 0.2917], ["O", 0.7756, 0.536, 0.9784], ["O", 0.0535, 0.879, 0.217], ["O", 0.6284, 0.9495, 0.9429], ["O", 0.9844, 0.3553, 0.0988], ["P", 0.5034, 0.4186, 0.2478], ["O", 0.4705, 0.8304, 0.6219], ["P", 0.75, 0.9984, 0.2314], ["P", 0.7324, 0.3036, 0.9137], ["O", 0.8875, 0.4396, 0.4699], ["O", 0.1586, 0.2719, 0.9888], ["O", 0.558, 0.5326, 0.21], ["O", 0.015, 0.5231, 0.3339], ["P", 0.9689, 0.4184, 0.386], ["P", 0.2298, 0.2243, 0.0754], ["O", 0.1965, 0.3824, 0.2848], ["O", 0.8457, 0.3325, 0.9331], ["O", 0.1962, 0.03, 0.4415], ["O", 0.0697, 0.3592, 0.4349], ["P", 0.1123, 0.1276, 0.4296], ["O", 0.8714, 0.9499, 0.2303], ["O", 0.6626, 0.5655, 0.8021], ["O", 0.2238, 0.8615, 0.5595], ["O", 0.7846, 0.8748, 0.5797], ["O", 0.5763, 0.7237, 0.2512], ["O", 0.0863, 0.162, 0.549], ["O", 0.994, 0.0149, 0.074], ["O", 0.787, 0.637, 0.5194], ["O", 0.55, 0.3751, 0.3443], ["P", 0.5332, 0.3854, 0.016], ["O", 0.1949, 0.2141, 0.3873], ["O", 0.5222, 0.1353, 0.0524], ["P", 0.4215, 0.7941, 0.7221], ["P", 0.942, 0.7421, 0.7838], ["P", 0.4425, 0.1717, 0.9632], ["O", 0.4808, 0.8735, 0.8234], ["O", 0.8504, 0.7254, 0.3381], ["O", 0.6703, 0.7746, 0.4203], ["O", 0.4553, 0.1203, 0.8592], ["O", 0.0402, 0.3886, 0.8443], ["O", 0.7222, 0.6325, 0.149], ["P", 0.8848, 0.3473, 0.1695], ["P", 0.182, 0.9071, 0.4623], ["P", 0.0886, 0.8265, 0.3216], ["O", 0.9445, 0.2599, 0.7197], ["O", 0.2993, 0.3279, 0.1225], ["O", 0.5829, 0.4437, 0.6566], ["O", 0.2116, 0.8508, 0.3446], ["O", 0.2688, 0.1481, 0.6477], ["O", 0.9156, 0.7096, 0.9117], ["O", 0.6672, 0.9158, 0.7479], ["O", 0.088, 0.7264, 0.0323], ["O", 0.8305, 0.4684, 0.1702], ["O", 0.6956, 0.5906, 0.3473], ["P", 0.6164, 0.6753, 0.7765], ["P", 0.8126, 0.5605, 0.0855], ["Ga", 0.0105, 0.2977, 0.9619], ["O", 0.1868, 0.1599, 0.1628], ["O", 0.6844, 0.3595, 0.8106], ["O", 0.5179, 0.3529, 0.1409], ["O", 0.5112, 0.8899, 0.3551], ["O", 0.6882, 0.8821, 0.2434], ["O", 0.0424, 0.7996, 0.7735], ["O", 0.8049, 0.2635, 0.1553], ["P", 0.64, 0.618, 0.2411], ["P", 0.27, 0.4292, 0.1909], ["O", 0.0534, 0.883, 0.4295], ["O", 0.1361, 0.3021, 0.6859], ["P", 0.9726, 0.7244, 0.0225], ["O", 0.327, 0.1654, 0.0141], ["P", 0.9568, 0.9282, 0.1408], ["O", 0.0176, 0.106, 0.3657], ["O", 0.0032, 0.4471, 0.6524], ["O", 0.5114, 0.4968, 0.9902], ["O", 0.9101, 0.6445, 0.7194], ["O", 0.7288, 0.0692, 0.3209]]}, "structure_after_r2scan": {"lattice_angstrom": [[12.433, -0.327, -0.37], [-0.327, 12.125, 0.502], [-0.37, 0.502, 11.712]], "sites_fractional": [["P", 0.5858, 0.7684, 0.3167], ["Ga", 0.9288, 0.5594, 0.6317], ["P", 0.0883, 0.6782, 0.4381], ["O", 0.0229, 0.6646, 0.5412], ["P", 0.7686, 0.6583, 0.4195], ["O", 0.2971, 0.6751, 0.6944], ["P", 0.7068, 0.4319, 0.706], ["O", 0.0835, 0.1119, 0.7492], ["O", 0.8158, 0.8176, 0.78], ["O", 0.4498, 0.266, 0.922], ["O", 0.88, 0.0728, 0.6934], ["P", 0.9563, 0.1349, 0.7643], ["O", 0.6921, 0.9982, 0.0948], ["O", 0.6743, 0.6988, 0.68], ["O", 0.3267, 0.4902, 0.4128], ["O", 0.9316, 0.9143, 0.0555], ["O", 0.2044, 0.6921, 0.44], ["O", 0.9511, 0.1246, 0.8932], ["Ga", 0.585, 0.0324, 0.9824], ["P", 0.0439, 0.3558, 0.7693], ["P", 0.1731, 0.1896, 0.6937], ["P", 0.5571, 0.8209, 0.8414], ["O", 0.608, 0.7009, 0.872], ["O", 0.8736, 0.7192, 0.0876], ["O", 0.6689, 0.1406, 0.9006], ["O", 0.2172, 0.533, 0.0762], ["O", 0.8255, 0.4589, 0.7101], ["P", 0.7241, 0.8256, 0.6824], ["P", 0.2427, 0.4088, 0.3865], ["O", 0.4885, 0.609, 0.7244], ["O", 0.0388, 0.785, 0.3505], ["O", 0.6408, 0.3192, 0.9871], ["O", 0.3875, 0.4573, 0.1779], ["O", 0.9729, 0.3947, 0.3062], ["O", 0.8097, 0.5665, 0.9569], ["O", 0.0342, 0.9682, 0.2378], ["O", 0.5689, 0.8833, 0.9457], ["O", 0.9767, 0.337, 0.1136], ["P", 0.4788, 0.377, 0.2246], ["O", 0.4636, 0.7738, 0.5803], ["P", 0.7065, 0.9663, 0.2225], ["P", 0.7136, 0.2582, 0.9063], ["O", 0.9426, 0.4548, 0.5014], ["O", 0.1158, 0.1781, 0.0542], ["O", 0.5843, 0.4597, 0.2149], ["O", 0.0398, 0.584, 0.3533], ["P", 0.0139, 0.4633, 0.4051], ["P", 0.2311, 0.1966, 0.0933], ["O", 0.208, 0.3967, 0.255], ["O", 0.8261, 0.2789, 0.9494], ["O", 0.2514, 0.0883, 0.4584], ["O", 0.1287, 0.4183, 0.4422], ["P", 0.1734, 0.189, 0.4413], ["O", 0.8377, 0.9439, 0.2352], ["O", 0.6588, 0.5174, 0.7977], ["O", 0.2753, 0.9009, 0.5677], ["O", 0.747, 0.875, 0.5703], ["O", 0.5731, 0.6571, 0.2434], ["O", 0.1263, 0.1963, 0.5615], ["O", 0.9208, 0.108, 0.1176], ["O", 0.8042, 0.6199, 0.5381], ["O", 0.4682, 0.3149, 0.3332], ["P", 0.5207, 0.3519, 0.9905], ["O", 0.2642, 0.2854, 0.434], ["O", 0.4886, 0.1029, 0.069], ["P", 0.4052, 0.7182, 0.674], ["P", 0.9412, 0.7805, 0.7734], ["P", 0.4152, 0.1386, 0.9638], ["O", 0.4437, 0.7985, 0.7927], ["O", 0.8381, 0.7121, 0.3337], ["O", 0.6575, 0.7213, 0.4242], ["O", 0.4406, 0.0654, 0.8742], ["O", 0.0438, 0.3455, 0.8972], ["O", 0.7234, 0.5936, 0.1415], ["P", 0.9035, 0.3917, 0.1851], ["P", 0.2212, 0.9616, 0.4734], ["P", 0.0874, 0.9018, 0.3414], ["O", 0.9577, 0.2672, 0.7204], ["O", 0.2609, 0.3302, 0.0697], ["O", 0.6363, 0.4365, 0.6029], ["O", 0.2139, 0.9187, 0.3415], ["O", 0.2832, 0.1573, 0.7109], ["O", 0.9702, 0.7807, 0.9124], ["O", 0.6326, 0.8793, 0.7484], ["O", 0.0761, 0.7753, 0.1071], ["O", 0.9145, 0.5263, 0.1506], ["O", 0.7128, 0.5441, 0.3586], ["P", 0.6049, 0.6251, 0.766], ["P", 0.8325, 0.5956, 0.0728], ["Ga", 0.976, 0.2326, 0.0011], ["O", 0.2764, 0.1554, 0.2052], ["O", 0.6875, 0.3176, 0.7838], ["O", 0.4975, 0.3093, 0.1199], ["O", 0.4837, 0.8121, 0.3329], ["O", 0.665, 0.8378, 0.235], ["O", 0.0091, 0.863, 0.7128], ["O", 0.7903, 0.3596, 0.1987], ["P", 0.6514, 0.5629, 0.2421], ["P", 0.2625, 0.4369, 0.1369], ["O", 0.086, 0.9542, 0.46], ["O", 0.1546, 0.3096, 0.7307], ["P", 0.9755, 0.7925, 0.0413], ["O", 0.2951, 0.1497, 0.9893], ["P", 0.9263, 0.9908, 0.1559], ["O", 0.0897, 0.1852, 0.3504], ["O", 0.0373, 0.4684, 0.7095], ["O", 0.5007, 0.4673, 0.9593], ["O", 0.9291, 0.661, 0.7487], ["O", 0.6743, 0.0319, 0.3101]]}, "run_times": ["r²SCAN and HSE06 on the channel's crystal in our DFT code (8 atoms): 44 s on 16 vCPUs (Intel Xeon).", "melt, quench and vibrations of the glass with PET-MAD, 6 runs (109 atoms): 1,324 to 4,031 s each on 4 vCPUs (AMD EPYC, Intel Xeon).", "r²SCAN relaxation of the glass in our DFT code, 6 runs (109 atoms): 533 to 1,363 s each on 16 vCPUs (AMD EPYC, Intel Xeon).", "levels of the glass in our DFT code, once with HSE06 and twice with dielectric-dependent PBE0, 6 runs (109 atoms): 267 to 585 s each on 16 vCPUs (AMD EPYC, Intel Xeon).", "melt and quench of the insulator on the channel with PET-MAD, 10 runs (240 atoms): 1,392 to 3,915 s each on 16 vCPUs (AMD EPYC).", "r²SCAN relaxation of the stack in our DFT code, 10 runs (240 atoms): 289 to 1,195 s each on 16 vCPUs (AMD EPYC, Intel Xeon)."]}